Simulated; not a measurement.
{"formula": "CuS", "space_group": "P6_3/mmc", "property": "the optical frequencies, with the atoms that move in each", "method": {"name": "lattice dynamics at Γ, starting from the crystal as relaxed in PBE+D3", "program": "our DFT code", "run_in": "PBE+D3", "as_run": ["Our DFT code calculated the vibrations at Γ by perturbation theory in PBE+D3, for the relaxed crystal."], "in_general": "The harmonic frequencies at the zone centre of the primitive cell are calculated in the ground state's own method and magnetic order, for a metal or an insulator. They leave out the longitudinal shift, anharmonicity and the rest of the zone, so they can't show that a crystal is stable. Against 15 or more crystals' measurements, r²SCAN's and HSE06's highest frequency was typically 2 or 3% off, more if soft. Our DFT code gives the force constants, or VASP the forces on displaced atoms, from which our own scripts take them. The scripts impose the crystal's symmetry and the acoustic sum rule, and find the modes."}, "notes": ["Our DFT code calculated the vibrations at Γ by perturbation theory in PBE+D3, for the relaxed crystal."], "caution": "Some of these results are doubtful; see the notes after them.", "structure": {"cell": {"a": 3.753, "c": 16.215}, "sites": [["Cu", "2c", "1/3", "2/3", 0.25], ["Cu", "4f", "1/3", "2/3", 0.6071], ["S", "2d", "1/3", "2/3", 0.75], ["S", "4e", 0, 0, 0.0649]], "relaxed_in": "PBE+D3", "starting_structure": "a measured one from the Crystallography Open Database"}, "values": {"lowest_optical_vibration_at_Γ_in_cm⁻¹": -36, "highest_vibration_at_Γ_without_the_longitudinal_shift_in_cm⁻¹": 450}, "notes_on_the_results": {"notes": ["Optical vibrations at Γ in cm⁻¹, each with the element that has the largest share of its kinetic energy: 36i (91% Cu), 31i (98% Cu), 29i (×2, 68% Cu), 27i (×2, 69% Cu), 23 (×2, 68% Cu), 63 (×2, 76% Cu), 63 (×2, 76% Cu), 106 (86% Cu), 120 (75% Cu), 154 (100% Cu), 203 (66% S), 215 (75% S), 256 (×2, 68% S), 256 (×2, 68% S), 274 (×2, 76% S), 275 (×2, 77% S), 282 (84% S), 292 (92% S), 372 (×2, 67% S), 372 (×2, 67% S), 447 (100% S), 450 (100% S).", "The lowest frequency is too near zero to tell whether the crystal would distort, since for such a vibration a real one under 38 cm⁻¹ can't be told from an imaginary one.", "By site, the lowest vibration's kinetic energy is 77% Cu1 and 15% Cu2.", "With an imaginary vibration, no element's frequency in step with its copies is given, nor the root mean square of all."], "on_the_method": {"caveats": ["The lowest frequency is too near zero to tell whether the crystal would distort, since for such a vibration a real one under 38 cm⁻¹ can't be told from an imaginary one."]}}, "run_times": {"this_calculation": ["Our DFT code, PBE+D3 DFPT Γ-point phonons with their ground state (12 atoms, 507 k-points): 2.0 min on 16 vCPUs (AMD EPYC)."]}}